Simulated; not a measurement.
{"material": "amorphous Sb₃₉Se₆₁", "family": "selector and phase-change alloys", "design": {"base": "Se", "second": "Sb", "second_percent": 39, "third": null, "third_percent": 0, "fourth": null, "fourth_percent": 0}, "nominal_atomic_percent": {"Sb": 39.0, "Se": 61.0}, "method": "One cell of this glass, which learned potentials quenched from the melt and DFT then relaxed. One cell's values scatter about the glass's. The melts were cooled under a load, which was chosen to bring six trial glasses near their measured densities. So fast a quench leaves more disorder than a real glass has, and the composition may really crystallise or unmix. VASP then calculated the cells in r²SCAN+rVV10 at one k-point, without spin. A cell counts as relaxed if no force is over 0.15 eV/Å. A learned potential proposes how the ions follow a strain or a field, and directions in which it slides are pinned. That can leave one cell's modulus a fifth too high. The moduli are Voigt's averages, an upper bound. Neighbours are counted within 0.4 Å of the sum of their covalent radii but not across four-membered rings, and their means are over the atoms. The mean bond length averages each kind of bond's median. The formation energy is from the elements' crystals and molecules, whose runs had their own cutoff and k-meshes, with no correction. The electrons' responses are plain r²SCAN's. The spectrum is of independent electrons on a finer mesh, with the empty bands raised by HSE06's shift. Tauc's line is fitted where α is 100,000 to 400,000 per cm. The index is at 1550 nm, from that spectrum alone. The index leaves out the defects' absorption, below the Tauc gap or under 0.25 eV in r²SCAN. A nearly gapless cell's index can be a fifth from the others'.", "check_against_measurements": {"summary": "Against measurements on chalcogenide films and glasses, this method's mean error, and its root-mean-square error in a change, were: density 3% low and 4% (32 cases, and 1 with no value); Young's modulus 14% low and 20% (32 cases); index 7% high and 11% (18 cases); dielectric constant κ 4% high and 24% (8 cases, and 2 with no value); Tauc gap 22% low and 29% (27 cases). Over amorphous materials of all sorts, they were 1% high and 2% for 50 bond lengths, and 1% high and 13% for 53 coordination numbers. Between like materials the Tauc gap did no better than predicting no change. There were too few cases to judge dielectric constant κ. No formation energy or thermal conductivity was compared.", "properties": {"density": {"bar": "met", "least_change_taken_as_resolved": "10%"}, "Young's modulus": {"bar": "missed, with an error in a change of 20%, against a bar of 13% and 44% for predicting no change", "least_change_taken_as_resolved": "22%"}, "refractive index": {"bar": "missed, with an error in a change of 11%, against a bar of 3.5% and 22% for predicting no change", "least_change_taken_as_resolved": "13%"}, "mean bond length": {"bar": "missed, with an error in a change of 2.7% among films, against a bar of 2% and 22% for predicting no change", "least_change_taken_as_resolved": "4%"}, "mean coordination number": {"bar": "missed, with an error in a change of 13% (15% among films), against a bar of 10% and 69% for predicting no change", "least_change_taken_as_resolved": "17%"}}, "failed": {"Tauc gap, between like materials": "an error in a change of 29%, against a bar of 9% and 24% for predicting no change"}}, "atoms_in_the_cell": {"Sb": 38, "Se": 60}, "density_g_per_cm3": 5.192, "youngs_modulus_gpa": 19.631, "mean_bond_length_angstrom": 2.639, "formation_energy_ev_per_atom": -0.185, "bulk_modulus_gpa": 15.381, "shear_modulus_gpa": 7.625, "failures": [], "structure_from_the_learned_potential": {"cubic_cell_side_angstrom": 14.283, "positions_angstrom": {"Sb": [[13.023, 11.178, 10.173], [13.79, 5.706, 7.557], [11.937, 10.636, 13.676], [4.639, 4.103, 10.922], [6.529, 11.002, 1.202], [9.156, 12.888, 11.966], [3.24, 1.012, 13.533], [10.122, 1.569, 6.039], [2.887, 12.321, 11.265], [4.001, 11.198, 7.587], [11.576, 8.42, 7.117], [6.019, 0.105, 7.922], [6.746, 7.156, 2.845], [2.906, 9.918, 14.237], [7.618, 4.137, 5.21], [4.042, 6.177, 14.226], [7.533, 4.74, 13.41], [2.618, 14.258, 2.824], [2.981, 3.401, 7.805], [3.04, 7.459, 6.573], [8.646, 10.574, 4.804], [7.488, 0.534, 0.341], [14.261, 2.393, 1.175], [1.57, 14.05, 8.209], [10.21, 5.92, 1.598], [6.167, 0.545, 4.206], [8.403, 2.875, 9.763], [0.756, 11.187, 5.712], [8.037, 6.449, 8.944], [0.621, 7.15, 3.625], [12.011, 11.534, 3.023], [0.647, 3.037, 11.1], [3.971, 8.154, 10.875], [13.315, 0.548, 4.416], [3.933, 4.311, 3.816], [11.447, 3.818, 12.178], [13.761, 6.419, 0.195], [9.961, 8.772, 10.846]], "Se": [[1.282, 2.059, 3.726], [4.11, 12.014, 1.143], [3.97, 13.654, 5.027], [8.123, 7.408, 0.648], [12.864, 4.961, 2.152], [13.007, 9.857, 4.812], [4.441, 1.681, 1.438], [5.683, 2.499, 5.979], [5.762, 6.812, 12.219], [10.853, 2.163, 10.252], [1.051, 0.066, 0.296], [0.137, 8.646, 1.445], [2.184, 10.586, 9.423], [6.618, 13.062, 12.929], [6.816, 2.515, 12.159], [8.932, 2.35, 3.83], [0.795, 13.982, 10.644], [10.936, 6.889, 9.181], [10.02, 9.783, 2.78], [2.237, 5.094, 9.682], [4.003, 1.796, 9.755], [12.322, 2.752, 5.463], [4.601, 8.168, 1.499], [10.576, 10.797, 9.279], [1.159, 11.364, 12.918], [12.028, 6.26, 5.699], [7.751, 13.024, 2.296], [12.304, 0.912, 2.023], [9.216, 6.745, 4.336], [13.679, 12.99, 7.217], [2.199, 7.341, 12.661], [9.352, 10.609, 13.314], [0.73, 12.285, 3.366], [9.402, 3.852, 7.214], [6.327, 10.028, 3.742], [9.47, 3.639, 0.518], [7.508, 13.459, 5.935], [13.094, 1.903, 12.897], [11.314, 7.154, 13.888], [5.765, 12.104, 9.236], [4.745, 10.209, 12.31], [5.738, 5.05, 8.747], [9.943, 0.274, 13.76], [5.176, 8.962, 7.296], [4.973, 6.219, 5.307], [1.354, 5.143, 5.795], [8.596, 8.149, 6.134], [6.121, 4.505, 2.334], [10.97, 13.119, 4.749], [2.283, 3.446, 13.168], [9.035, 5.618, 11.348], [14.185, 8.27, 7.983], [12.23, 12.753, 12.143], [2.49, 8.836, 4.429], [7.526, 8.86, 9.675], [13.448, 5.172, 11.15], [2.168, 5.508, 2.172], [8.271, 0.347, 9.186], [12.841, 9.048, 11.783], [0.706, 2.121, 7.61]]}}, "structure_relaxed_by_dft": {"cubic_cell_side_angstrom": 14.415, "positions_angstrom": {"Sb": [[13.06, 11.258, 10.294], [13.77, 5.835, 7.392], [11.973, 10.377, 13.806], [4.566, 4.242, 10.939], [6.588, 11.267, 0.999], [9.48, 12.967, 12.217], [3.424, 1.175, 13.693], [10.141, 1.466, 6.258], [2.743, 12.44, 11.361], [3.92, 11.386, 7.746], [11.685, 8.608, 7.073], [5.953, 0.013, 8.141], [6.804, 7.321, 2.896], [3.002, 10.06, 14.387], [7.491, 4.042, 5.455], [4.426, 6.279, 14.177], [7.618, 4.73, 13.474], [2.531, 0.188, 2.877], [2.87, 3.466, 7.875], [3.121, 7.661, 6.512], [8.775, 10.781, 4.633], [7.763, 0.549, 0.495], [0.05, 2.586, 1.193], [1.529, 14.221, 8.293], [10.314, 6.118, 1.62], [6.188, 0.497, 4.301], [8.435, 2.681, 10.003], [0.913, 11.449, 5.556], [8.131, 6.405, 8.988], [0.7, 7.19, 3.522], [12.132, 11.727, 2.957], [0.756, 3.013, 11.239], [4.258, 8.386, 11.003], [13.352, 0.624, 4.457], [3.907, 4.494, 3.86], [11.603, 3.612, 12.359], [13.919, 6.492, 0.006], [10.037, 8.774, 10.852]], "Se": [[1.3, 2.209, 3.855], [4.127, 12.048, 1.37], [3.886, 13.7, 4.891], [8.256, 7.573, 0.772], [13.082, 4.968, 1.939], [13.272, 10.114, 4.712], [4.482, 1.676, 1.609], [5.536, 2.419, 6.06], [6.099, 7.114, 12.308], [10.865, 1.9, 10.525], [1.318, 0.094, 0.442], [0.177, 8.662, 1.354], [2.153, 10.611, 9.555], [6.791, 13.212, 13.265], [6.814, 2.442, 12.563], [8.805, 2.206, 4.097], [0.6, 14.019, 10.69], [11.054, 6.997, 9.087], [10.296, 9.828, 2.799], [2.231, 5.166, 9.792], [3.943, 1.917, 9.925], [12.259, 2.735, 5.594], [4.753, 8.237, 1.456], [10.614, 10.889, 9.382], [1.141, 11.382, 13.108], [12.058, 6.512, 5.517], [7.814, 13.048, 2.456], [12.477, 1.157, 2.048], [9.005, 6.901, 4.544], [13.898, 13.082, 7.156], [2.507, 7.398, 12.737], [9.397, 10.552, 13.329], [0.801, 12.565, 3.175], [9.365, 3.67, 7.49], [6.513, 9.975, 3.65], [9.495, 3.826, 0.633], [7.262, 13.383, 6.091], [13.415, 1.816, 13.077], [11.409, 7.186, 13.905], [5.699, 12.151, 9.443], [4.773, 10.515, 12.457], [5.833, 5.032, 8.781], [10.208, 0.062, 14.181], [5.153, 9.228, 7.201], [5.066, 6.414, 5.267], [1.344, 5.176, 5.844], [8.559, 8.459, 6.183], [6.222, 4.567, 2.585], [11.083, 13.324, 4.678], [2.399, 3.57, 13.319], [9.193, 5.462, 11.361], [14.278, 8.39, 7.82], [12.343, 12.667, 12.429], [2.509, 8.944, 4.326], [7.597, 8.843, 9.698], [13.484, 5.0, 11.144], [2.328, 5.636, 2.078], [8.207, 0.163, 9.379], [12.949, 9.049, 11.761], [0.601, 2.167, 7.778]]}}, "run_times": ["melt and quench on a learned NEP in LAMMPS, and an anneal on PET-MAD-S 1.6, 6 runs (98 to 102 atoms): 840 to 1,170 s each on 4 vCPUs (AMD EPYC).", "r²SCAN+rVV10 relaxation in VASP, 5 runs (98 to 102 atoms): 465 to 1,906 s each on 16 vCPUs (AMD EPYC).", "r²SCAN response to a field in VASP, 2 runs (98 to 102 atoms): 1,559 to 2,605 s each on 16 vCPUs (AMD EPYC, Intel Xeon).", "r²SCAN+rVV10 force constants in VASP, 2 runs (98 to 102 atoms): 372 to 400 s each on 16 vCPUs (AMD EPYC, Intel Xeon).", "r²SCAN+rVV10 elastic constants in VASP, 5 runs (98 to 102 atoms): 794 to 1,509 s each on 16 vCPUs (AMD EPYC).", "HSE06 levels in VASP, 4 runs (98 to 102 atoms): 148 to 267 s each on 16 vCPUs (AMD EPYC).", "r²SCAN optical spectrum in VASP, 4 runs (98 to 102 atoms): 408 to 550 s each on 16 vCPUs (AMD EPYC).", "r²SCAN response to a field in VASP, with no result, 2 runs: 113 to 163 s each on 16 vCPUs (AMD EPYC)."]}